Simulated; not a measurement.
{"film": "amorphous In–Ga–Zn oxide (In:Ga:Zn = 2:1:2)", "defect": "one added H", "method": "Plane-wave PAW DFT in VASP 6.6.1, with the potentials In_d, Ga_d_GW, Zn, O and H, at 450 eV, in a periodic amorphous cell of about 72 metal atoms, made self-consistent at the one k-point (¼, ¼, ¼). Each run begins with a rough one in PBEsol, which in a charged cell gives a BRMIX warning, as it starts from neutral atoms. Every run is a single point at a structure that r²SCAN relaxed in our DFT code, in a cell that a learned potential had quenched. A defect's structure is a minimum from a search about one site. It needn't be the lowest there, nor its charge the stable one. The cell has one defect for about 100 O, and a uniform background cancels any charge. Its O are matched to the perfect film's by the least movement, which also names any vacant site, and a distance from the defect is from the nearest of that site and its H. r²SCAN and LAK are meta-GGAs, and HSE06 is a screened hybrid. A quadrupole coupling, as NMR sees it, is C_Q = eQV_zz/h, where V_zz is the largest principal value in size of the electric field gradient at the nucleus, with the atoms at rest and no spin. η is that tensor's asymmetry, from 0 to 1, and near 1 the sign of C_Q means little. Q is 2.85783 for ²H, −25.58 for ¹⁷O, 772 for ¹¹⁵In, 107 for ⁷¹Ga and 122 for ⁶⁷Zn, in mb (Pyykkö, Mol. Phys. 116, 1328, 2018), the last good to 8%. The cores are frozen, so their polarisation is left out. The atoms described are any H, any hydroxyl's O, the nearest metal to any H on metal and, where electrons are trapped, the nearby metal or pair of metals whose spheres gain most s electrons in r²SCAN. Beside an H, those must also match the metals that hold the electrons in our DFT code. If that leaves no O or no metal, the most changed one is added, which is that within 4 Å whose 1s level the defect moves most, up or down. In, Ga and Zn count as bonded to O within 2.65, 2.35 and 2.5 Å, and to H within 2.45, 2.2 and 2.25, and H to O within 1.3.", "film's_making": "The film is modelled by 7 cubic, periodic and stoichiometric cells of 161 atoms, with no surface and no hydrogen of their own. A learned potential cooled each from a melt, at 10 K/ps from 1,900 to 700 K, at no pressure. 1 more of this film's cells was dropped for beginning to crystallise. r²SCAN relaxed the cells to zero pressure, though a cube keeps a shear stress of about 1 GPa, and aged them: it put a vacancy (neutral, and +2) or a proton at each O, or a hydride beside each metal atom, relaxed, undid that and relaxed again, and kept any form that was over 0.04 eV lower with no O–O or metal–metal bond. A wider search can still find lower ones. A sputtered or ALD film isn't made so, and its structure may differ.", "known_errors": "Against PySCF's r²SCAN with all electrons in 11 small molecules, the gradients at In, Ga and Zn were on average 10 to 12% too small with the usual potentials, and 2 to 4% with semicore ones, which free the next s and p shells. With either they were about 4% too small at O, and 3% too large at H. In four cells of amorphous InGaZnO₄, semicore potentials raised In's by 10%, Ga's by 9% and Zn's by 4%. No value here is corrected for that. In five defects' cells with the usual potentials, a cutoff of 600 eV or four k-points moved an element's in r²SCAN by under 1% on average. No larger cell was tried, and no second code has repeated a film.", "lab_check": "Against seven measured couplings of Zn, Ga and O in crystalline oxides and hydroxides, r²SCAN's median miss was 20%, which misses our bar of 15%, LAK's 20% and HSE06's 18%. r²SCAN's were 20 to 26% too small at three Ga, 43% at the one Zn, and up to 17% too large at three O. With semicore potentials, which we tried afterwards, its median miss was 18%. We found none at In or H, or in a film.", "series": "Quadrupole couplings: added H atoms in amorphous In–Ga–Zn oxide (In:Ga:Zn = 2:1:2)", "cell": {"name": "cell 1, site 93", "atoms_with_no_defect": "In28 Ga14 Zn28 O91", "side_Å": 12.74, "film's_density_g/cm³": 6.03}, "charge": "+1", "hydrogen_is": "a hydroxyl", "atoms_within_4_Å_of_the_defect_or_described_below,_by_their_numbers_in_this_cell,_xyz_in_Å": "H 161: 0.00 0.00 0.00; O 145: 0.18 -0.96 -0.22; O 75: -0.42 1.55 0.34; In 27: -1.79 0.71 1.75; Zn 60: 0.06 -1.38 -2.27; In 20: 2.34 -1.26 0.03; In 24: -1.48 -2.26 0.39; In 16: -0.57 1.93 -1.90; O 136: 2.74 0.79 -0.22; In 0: 1.53 2.38 0.50; O 88: 0.46 0.37 -2.94; O 93: -1.15 -1.45 2.37; O 106: -2.96 -0.70 0.65; O 100: 1.30 0.10 2.98; O 105: -2.45 1.04 -2.02; O 80: -1.43 -2.52 -1.87; O 127: 2.04 -1.78 -2.19; O 140: 1.88 -2.47 1.68; Zn 45: -3.47 -0.22 -1.11; O 137: 1.19 3.10 -1.61; In 6: 0.69 -1.96 3.26", "nuclei": [{"nucleus": "²H of atom 161", "is": "a hydroxyl's H", "neighbours_(and_how_many_O_each_metal_has)": "nearest O at 0.998 and 1.64 Å; its O has Zn at 2.09 Å (4 O), In at 2.19 Å (6 O), In at 2.20 Å (6 O)", "C_Q_MHz": {"r²SCAN": 0.193, "LAK": 0.191, "HSE06": 0.193}, "η": {"r²SCAN": 0.07, "LAK": 0.07, "HSE06": 0.07}}, {"nucleus": "¹⁷O of atom 145", "is": "a hydroxyl's O", "neighbours_(and_how_many_O_each_metal_has)": "Zn at 2.09 Å (4 O), In at 2.19 Å (6 O), In at 2.20 Å (6 O); H at 0.998 Å", "from_the_defect_Å": 1.0, "in_the_perfect_film": "Zn at 2.00 Å (4 O), In at 2.09 Å (6 O), In at 2.10 Å (5 O)", "moved_from_there_Å": 0.12, "in_the_perfect_film_in_r²SCAN": {"C_Q_MHz": -3.12, "η": 0.36}, "C_Q_MHz": {"r²SCAN": -4.5, "LAK": -4.83, "HSE06": -4.51}, "η": {"r²SCAN": 0.86, "LAK": 0.75, "HSE06": 0.91}}, {"nucleus": "⁶⁷Zn of atom 60", "is": "the most changed metal within 4 Å", "neighbours": "O at 1.92, 1.92, 2.02 and 2.09 Å; nearest metal Zn at 2.98 Å", "from_the_defect_Å": 2.65, "in_the_perfect_film": "O at 1.93, 1.94, 2.00 and 2.05 Å; nearest metal Zn at 3.01 Å", "moved_from_there_Å": 0.11, "in_the_perfect_film_in_r²SCAN": {"C_Q_MHz": -21.1, "η": 0.43}, "C_Q_MHz": {"r²SCAN": -26.5, "LAK": -26.9, "HSE06": -27.9}, "η": {"r²SCAN": 0.81, "LAK": 0.82, "HSE06": 0.78}}], "other_atoms_within_4_Å": {"columns": "the atom (and its neighbours), its distance from the defect in Å, C_Q in MHz in the perfect film in r²SCAN, the same here in r²SCAN, LAK and HSE06, and η here in r²SCAN", "rows": ["O 75 (In3) 1.64 5.18 4.39 4.05 4.68 0.97", "In 27 (5 O) 2.60 160 -155 -153 -164 0.58", "In 20 (6 O, was 5 O) 2.66 193 206 205 216 0.92", "In 24 (6 O) 2.73 170 -139 -137 -147 0.86", "In 16 (6 O) 2.77 199 190 190 199 0.84", "O 136 (In3) 2.86 4.27 3.97 3.65 4.22 0.63", "In 0 (5 O) 2.87 297 278 274 292 0.14", "O 88 (In2GaZn) 3.00 -1.79 -1.68 -1.54 -1.83 0.51", "O 93 (In3Zn) 3.01 -2.15 -2.30 -2.13 -2.41 0.86", "O 106 (In3Zn) 3.11 1.32 -0.90 -0.87 -0.93 0.64", "O 100 (InGaZn) 3.25 -3.54 -3.33 -3.16 -3.46 0.53", "O 105 (In2Zn) 3.34 4.25 4.27 3.85 4.56 0.59", "O 80 (In2Zn2) 3.45 -1.96 -1.64 -1.52 -1.74 0.84", "O 127 (In3Zn) 3.48 -2.91 -2.58 -2.39 -2.72 0.29", "O 140 (In2Zn) 3.53 4.66 4.91 4.55 5.16 0.38", "Zn 45 (3 O) 3.65 56.0 55.1 56.0 55.7 0.16", "O 137 (In3Ga) 3.69 3.88 3.73 3.50 3.95 0.30", "In 6 (5 O) 3.86 144 164 162 176 0.39"]}, "run_times": ["r²SCAN ground state, with core levels and field gradients, in VASP, 2 runs (161 to 162 atoms): 555 to 818 s each on 16 vCPUs (AMD EPYC, Intel Xeon).", "LAK ground state, with core levels and field gradients, in VASP (162 atoms): 1,927 s on 16 vCPUs (AMD EPYC).", "HSE06 ground state, with core levels and field gradients, in VASP (162 atoms): 3,045 s on 16 vCPUs (AMD EPYC)."]}